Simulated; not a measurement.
{"formula": "PrSbO4", "space_group": "P2_1/c", "property": "band gap", "method": {"name": "HSE06, without phonons or spin–orbit coupling, but for the values that name the coupling", "program": "our DFT code"}, "notes": ["HSE06's band edges were sought on its k-mesh, at points where the ground state's bands lie at or near their edges, and where its own levels pointed to a narrower gap. So a place that symmetry doesn't fix is usually taken from those bands, and is only rough.", "Real 4f levels can lie within the gap, and absorb light below it.", "Coordinates of k are in the reciprocal axes of the conventional cell.", "The remaining notes are on the crystal's structure and ground state.", "Pr is calculated as trivalent, with its 4f electrons held in the core, so their moment and levels are left out. Its PAW file is pslibrary's, regenerated with an added f projector that was set by agreement with VASP.", "Pr's filled 4f level can really lie above the anions' bands, and narrow the gap greatly. Pr₂O₃'s measured optical gap is 3.9 eV (quoted by Boust et al., arXiv:2110.00400), while in our test HSE06 gave 5.3 with Pr's 4f shell frozen.", "The ground state's values with spin–orbit coupling are our DFT code's without it, plus the changes that VASP finds in r²SCAN, since our DFT code can't add it with our PAW files that hold 4f electrons in the core."], "caution": "Some of these results are doubtful; see the notes after them.", "structure": {"cell": {"a": 5.361, "b": 5.067, "c": 13.429, "beta": 108.49}, "sites": [["Pr", "4e", 0.152, 0.1868, 0.1629], ["Sb", "4e", 0.4158, 0.2479, 0.4296], ["O", "4e", 0.0804, 0.1246, 0.3338], ["O", "4e", 0.2544, 0.5633, 0.476], ["O", "4e", 0.3655, 0.0728, 0.558], ["O", "4e", 0.4838, 0.0995, 0.8097]], "relaxed_in": "r²SCAN", "starting_structure": "a calculated one from the Materials Project"}, "values": {"band_gap_eV": 4.97, "gap_type": "indirect, but nearly direct", "valence_top_at": "near k = (0.08, 0, −0.17)", "conduction_bottom_at": "Γ", "least_direct_gap_eV": 4.98, "least_direct_gap_at": "Γ", "band_gap_with_spin_orbit_eV": 4.97, "least_direct_gap_with_spin_orbit_eV": 4.97}, "ground_state": {"method": "r²SCAN", "program": "our DFT code", "energy_above_hull_meV_per_atom": 8, "band_gap_eV": 3.91, "band_gap_with_spin_orbit_eV": 3.9, "magnetic_order_without_4f_moments": "none"}, "notes_on_the_results": {"notes": ["At their nearest, the two edges' k-points lie 0.11 Å⁻¹ apart.", "Spin–orbit coupling doesn't change the gap in VASP's r²SCAN on this structure, and so is taken not to change HSE06's. That is only an estimate. The least direct gap with it is estimated in the same way. The coupling can't be added in our DFT code, since our PAW files with 4f electrons in the core are only scalar-relativistic.", "The remaining notes are on the crystal's structure and ground state.", "The crystal lies 8 meV per atom above another structure of this formula, one from the Materials Project in space group P2_1/c too but with its atoms arranged differently."], "on_the_method": {"known_error": "In our tests on crystals other than halides to which it gave 4 to 6 eV, HSE06 missed 14 measured band gaps by 0.4 eV on average, nearly always too narrow, and 28 edges of absorption by as much, either way."}}, "run_times": {"this_property": ["Our DFT code, HSE06 single point with band energies (24 atoms, 18 k-points, bands at 8 k-points): 3.6 min on 16 vCPUs (AMD EPYC)."]}}